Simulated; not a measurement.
{"formula": "BiScMoO6", "space_group": "P-31c", "property": "surface energy and band edges", "of": {"face": "(1 0 -1 1)", "terminations": ["O, with BiO (out of BiO2) at 0.71 Å and Sc at 1.03 Å beneath it as cut", "O (out of BiO2), with Sc at 0.28 Å and O at 0.91 Å beneath it as cut"]}, "method": {"name": "r²SCAN on a slab", "program": "dft"}, "notes": ["The cut isn't flat, but goes round some atoms.", "The cut breaks 7.0 Bi–O (2.37 Å), 5.3 Sc–O (2.09 Å) and 1.8 Mo–O (1.92 Å) bonds per nm², for the two new faces together.", "The slab's two sides differ, so its energy and stress are their means, and any pair of numbers is in the order of the terminations.", "The slab is bare and stoichiometric. A learned potential (PET-OMat) chose its cut.", "The values leave out spin–orbit coupling.", "The remaining notes are on the crystal's structure and ground state.", "With spin–orbit coupling a gap in r²SCAN is usually too narrow, so it needn't be nearer the real one than the gap without."], "caution": "Some of these results are doubtful; see the notes after them.", "structure": {"cell": {"a": 5.303, "c": 9.745}, "sites": [["Bi", "2b", 0, 0, 0], ["Sc", "2c", "1/3", "2/3", 0.25], ["Mo", "2d", "2/3", "1/3", 0.25], ["O", "12i", 0.0238, 0.3769, 0.6398]], "relaxed_in": "r²SCAN", "starting_structure": "a calculated one from the Alexandria database", "slab": {"atoms": 90, "thickness_A": 20.8, "surface_cell": {"a": 5.3, "b": 11.09, "gamma": 76.2}}}, "values": {"mean_surface_energy_J_per_m2": null, "ionisation_energy_eV": null, "electron_affinity_eV": null}, "ground_state": {"method": "r²SCAN", "program": "dft", "energy_above_hull_meV_per_atom": 75, "magnetic_order": "none"}, "notes_on_the_results": {"notes": ["As cut, the slab seems to have an electric field inside, from a polar cut or from charge that passes between its sides, and it wasn't relaxed. Another termination of this face needn't have one. Such a field tilts a slab's levels, and makes its energy depend on its thickness. So its figures are unreliable, and none is given as a value.", "The remaining notes are on the crystal's structure and ground state.", "At its size, the gap in r²SCAN is typically 20 to 40% too narrow, by our tests, and can be under half the real one."], "on_the_method": {"known_error": "None applies, since it gives no value."}}, "run_times": {"this_property": ["The learned potential PET-OMat, first guess at the structure, which DFT may not use (18 atoms): 8 s on 4 vCPUs (Intel Xeon).", "The learned potential PET-OMat, screening and relaxations of candidate slabs, 4 runs (at most 128 atoms): from 1.7 min (1 face) to 11 min (14 faces) on 16 vCPUs (AMD EPYC), summing to 21 min.", "r²SCAN relaxation in a fixed cell, 6 runs (cell with vacuum): from 47 s (72 atoms, 8 k-points, 7 steps) to 3.0 min (162 atoms, 4 k-points, 11 steps) on 16 vCPUs, summing to 10 min.", "r²SCAN single point, 14 runs: from 10 s (36 atoms, 36 k-points) to 6.5 min (90 atoms, 55 k-points, cell with vacuum) on 16 vCPUs, summing to 15 min.", "r²SCAN single point, 2 runs (18 atoms): 11 s (64 k-points) and 14 s (48 k-points) on 4 vCPUs (Intel Xeon).", "r²SCAN single point with band energies, 3 runs (cell with vacuum): from 1.9 min (108 atoms, 12 k-points, bands at 22 k-points) to 8.7 min (162 atoms, 6 k-points, bands at 12 k-points) on 16 vCPUs, summing to 13 min.", "r²SCAN single point with band energies, 2 runs (18 atoms, bands at 1 k-point): 7 s (48 k-points) and 8 s (75 k-points) on 4 vCPUs (Intel Xeon).", "HSE06 single point with band energies (18 atoms, 75 k-points, bands at 1 k-point): 27 s on 16 vCPUs (AMD EPYC).", "HSE06 single point, 3 runs (cell with vacuum): from 2.4 min (108 atoms, 2 k-points) to 3.0 min (72 atoms, 6 k-points) on 16 vCPUs, summing to 8.3 min.", "Together these used 18 vCPU-hours.", "These runs were for 4 cuts of its faces together."]}}